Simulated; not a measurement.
{"property": "adsorption energy", "adsorbate": "RuCp2", "adsorbate_name": "bis(cyclopentadienyl)ruthenium", "adsorbate_formula": "C10H10Ru", "surface": "a free monolayer of h-BN", "series": ["Adsorption of compounds of Ru on a free monolayer of h-BN, changing the ligands", "Adsorption of the compounds MCp2 on a free monolayer of h-BN, changing the central atom M", "Adsorption of RuCp2 on layered materials, changing the material"], "definition": "The energy of the slab with one adsorbate, less those of the relaxed clean slab and the free adsorbate, so that a negative one means binding. It has no zero-point, thermal or spin–orbit term.", "method": "Plane-wave PAW DFT, with a dipole correction and Gaussian smearing of 0.01 eV, extrapolated to none. r²SCAN+rVV10 relaxed the slabs at a cutoff of 570 eV with the Γ point. rev-vdW-DF2, RPBE-D3, HSE06-D3 and ωB97M-V are self-consistent single points on those structures, at 510 eV (570 for ωB97M-V). D3 is the dftd3 library's, with zero damping for RPBE and Becke–Johnson damping for HSE06. The free adsorbate is in a box, at Γ, relaxed from a conformer that the learned potential OrbMol chose. The DFT code's cutoffs are the middle of a smooth edge, and its single points have its search for lower electronic states. The slab's runs have no spin, and that with the adsorbate was tested for a magnetic state.", "slab": "The sheet has the bulk crystal's lattice, and one atom is held so that it can't drift. Its cell has 25 B and 25 N, and one adsorbate on one side, which is 0.74 per nm².", "search": "The learned potential PET-MAD with D3 and another learned potential proposed poses from 240 starts and 48 further moves. DFT took a few steps in 14 trials, and went on to relax 3. The search was for the whole molecule, and didn't look for its reactions, whose products may lie much lower. A further search with PET-MAD, from 80 more starts, let the molecule's ligands slip on its metal, and DFT's trials include its best whole poses. Starts were put in contact, so a barrier may lie between the gas and a structure here.", "known_errors": "Against 9 measured energies of hydrocarbons, N₂ and CO on graphite or graphene, r²SCAN+rVV10 passed our check. It missed them by 0.01 eV on average (3% of their mean), and changes between like cases by 0.02 eV (7%). The other methods' errors in the energies were 6% in rev-vdW-DF2 and 6% in RPBE-D3. None of those adsorbates had Ru, so this case counts as unchecked. In 76 adsorptions of molecules on silicon and, less often, its oxide and nitride, mostly weak ones, the mean differences from our values corrected to CCSD(T) were 8% (0.05 eV) for r²SCAN+rVV10, 10% for rev-vdW-DF2, 12% for ωB97M-V, 15% for RPBE-D3 and 17% for HSE06-D3. In 70 random cases, two searches that were at least as thorough as this one differed by over 0.05 eV in five (by up to 1.2 eV, or about 50%), and in a sixth only one of them found a minimum with the molecule whole. So a lower structure is missed in a few per cent or more. In 25 cases, 1.3 to 2 times the area moved the energy by 0.02 eV on average (1%), and 0.19 at most. In 27 cases on nine crystalline faces, a slab half as thick again moved it by 0.01 eV on average (1%) and 0.08 at most, but on rutile TiO₂(110) the thickness moved it by up to 0.3 eV (12%).", "adsorption_energy_eV": {"r²SCAN+rVV10": -0.45, "rev-vdW-DF2": -0.42, "RPBE-D3": -0.46, "HSE06-D3": -0.51, "ωB97M-V": -0.54}, "agreement": "The 5 functionals agree on the sign. They span 0.12 eV, or 27% of r²SCAN+rVV10's value.", "in_r²SCAN+rVV10": {"geometry": {"about": "A bond here is a distance within 0.4 Å of the sum of two covalent radii, or 0.3 Å with H.", "binding": "No atom of it is within bonding distance of the surface, and it has no ordinary hydrogen bond.", "pair_that_comes_nearest_to_a_bond_ang": {"adsorbate H to surface B": 2.76}, "height_of_its_lowest_C_over_the_outermost_B_and_N_ang": 3.38, "largest_move_in_the_slab_but_for_H_ang": {"N": 0.06}, "shortest_distance_to_its_periodic_images_ang": 7.38}, "parts_of_the_energy_eV": {"straining_the_slab": 0.0, "straining_the_adsorbate": 0.0, "joining_the_two_in_those_shapes": -0.45}, "rVV10's_term_within_the_whole_eV": -0.33, "bader_charges_e": {"net_on_the_adsorbate's_atoms": -0.01}, "dipole_of_the_free_adsorbate_debye": 0.0, "shift_of_the_vacuum_level_on_adsorption_eV": -0.04, "structure": {"about": "In Å, from the slab's nearest atom, with z along the outward normal.", "cell_ang": [[12.503, 0.0, 0.0], [-6.251, 10.828, 0.0], [0.0, 0.0, 21.0]], "adsorbate": ["Ru 0.01 -2.81 4.40", "C 1.53 -3.73 5.65", "C 2.15 -2.76 4.80", "C 1.94 -3.17 3.45", "C 1.19 -4.39 3.46", "C 0.94 -4.73 4.82", "H 1.52 -3.71 6.73", "H 2.68 -1.88 5.12", "H 2.29 -2.64 2.57", "H 0.88 -4.95 2.60", "H 0.41 -5.60 5.17", "C -0.93 -0.88 4.74", "C -1.53 -1.85 5.60", "C -2.14 -2.85 4.78", "C -1.92 -2.50 3.42", "C -1.17 -1.28 3.39", "H -0.40 0.01 5.06", "H -1.52 -1.83 6.68", "H -2.67 -3.72 5.14", "H -2.26 -3.05 2.56", "H -0.85 -0.74 2.51"], "nearest_atoms_of_the_slab": ["N 0.00 0.00 0.00", "B 0.00 -1.44 -0.02", "B -1.25 -3.61 -0.01", "N 0.00 -4.33 -0.02", "N 1.25 -2.17 -0.03", "B 2.50 -1.44 0.00", "N -2.50 -4.33 0.01", "B 0.00 -5.77 0.00", "N -1.25 -2.17 -0.02", "B -1.25 0.72 0.01", "B 1.25 -3.61 -0.02", "N 3.75 -2.17 0.02", "B -3.75 -3.61 0.02", "N 1.25 -6.50 0.02", "B -2.50 -1.44 0.00", "N -3.75 -2.17 0.01", "N 2.50 -4.33 0.00", "N -2.50 0.00 0.01", "B 3.75 -3.61 0.01", "B 2.50 -5.77 0.02", "B 1.25 0.72 0.01", "N -1.25 -6.50 0.02", "N 2.50 0.00 0.01", "B -2.50 -5.77 0.02", "N -1.25 2.17 0.02"]}}, "orbital_levels_from_the_vacuum_eV": {"about": "A thin slab's edges differ from a thick crystal's, and may be those of either face. An empty level within 1.2 eV of the vacuum is left out.", "r²SCAN+rVV10": {"clean_slab_over_the_whole_zone": {"highest_filled": -6.03}, "free_adsorbate": {"highest_filled": -4.82}, "clean_slab_on_the_mesh": {"highest_filled": -6.44}, "with_the_adsorbate_on_the_mesh": {"highest_filled": -4.76, "shares_of_those_on_the_adsorbate": [1.0]}}, "HSE06": {"clean_slab_over_the_whole_zone": {"highest_filled": -6.57}, "free_adsorbate": {"highest_filled": -5.63}, "clean_slab_on_the_mesh": {"highest_filled": -7.0}, "with_the_adsorbate_on_the_mesh": {"highest_filled": -5.54, "shares_of_those_on_the_adsorbate": [1.0]}}}, "runs_below": "They are those on the slab with its adsorbate, and any that ran out of memory. The references' had like inputs, and are left out with their warnings. The first steps were stopped after six on purpose, which the DFT code can call a failure.", "run_times": ["relaxations with a learned potential, and not DFT (71 atoms): 19 s on one shared H100.", "search for poses with the learned potential PET-MAD-S 1.6.0 and D3, 2 runs (71 atoms): 1,382 to 1,595 s each on 16 vCPUs (AMD EPYC).", "r²SCAN+rVV10 first steps from several poses in the DFT code, 4 runs (71 atoms): 103 to 198 s each on 8 vCPUs (AMD EPYC).", "r²SCAN+rVV10 relaxation, 2 runs (71 atoms): 18 to 24 s each on 8 vCPUs (AMD EPYC).", "r²SCAN+rVV10 single point, 2 runs (71 atoms): 114 to 116 s each on 8 vCPUs (AMD EPYC).", "rev-vdW-DF2 and RPBE single points (71 atoms): 34 s on 8 vCPUs (AMD EPYC).", "HSE06 single point (71 atoms): 12 s on one H200.", "ωB97M-V single point (71 atoms): 16 s on one H200."]}